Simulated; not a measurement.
{"series": "on TiN(111), with a full layer of NH in the places of the next N: TiL₄ binds at N–H and loses L as HL", "what_changes": "the ligand L", "about": "These values are gathered from the members' own records, and the series may have further members that aren't given here. A pair of members is compared in the methods that have both. The methods disagree on it if two put it in opposite orders, each by more than any stated margin, and it's otherwise too close to tell if one is within that margin. Signs are counted likewise. A percentage is null where the mean size is within the margin. Agreement between methods doesn't show that they're right.", "quantities": [{"quantity": "the barrier from the lowest earlier minimum on the surface to the saddle, in eV", "methods_and_checks": ["Plane-wave PAW DFT on slabs in the DFT code, with no zero-point terms. A learned potential proposed the structures, r²SCAN+rVV10 converged them, and any other method is a single point on those. This sort of step missed our check against measurements. Against 4 measured apparent activation energies, of silanes with silica's OH and of water with Al–CH₃, with zero-point terms added, r²SCAN+rVV10 was off by 0.27 eV on average (31% of their mean size), and too low in 2. On the same structures the error was 0.26 eV (30%) in HSE06-D3(BJ), 0.28 eV (33%) in rev-vdW-DF2, 0.48 eV (56%) in RPBE. Of 5 differences over 0.3 eV between those cases, r²SCAN+rVV10 had the right sign in 3, and was off by 0.45 eV (55%) on average. One reference was measured in supercritical CO₂, and one is our slope through two measured rates. No barrier of a metal precursor, or on a nitride, was checked. As a rough test of energies, one molecule's ligand exchanges in r²SCAN+rVV10 released this share of a whole cycle's measured heat, which includes the film's condensation: 72% for Al₂O₃. RPBE has no dispersion term, so can put a state that dispersion binds, as it does a large adsorbed molecule, far too high. The methods' agreement is therefore also counted without it."], "members": [{"member": "Br", "note": "Its own record lists a doubt. Its largest rise ends at a product far above its lowest.", "r²SCAN+rVV10": 0.85, "rev-vdW-DF2": 1.02, "RPBE": 1.57}, {"member": "Cl", "note": "Its own record lists a doubt.", "r²SCAN+rVV10": 0.86, "rev-vdW-DF2": 1.03, "RPBE": 1.78}, {"member": "F", "note": "Its own record lists a doubt. Its path starts with one bond already parted, for which no saddle was located.", "r²SCAN+rVV10": 0.66, "rev-vdW-DF2": 0.6, "RPBE": 0.49}, {"member": "I", "note": "The path rises with no saddle."}, {"member": "OiPr", "note": "Its own record lists a doubt. Its largest rise ends at a product far above its lowest.", "r²SCAN+rVV10": 0.76, "rev-vdW-DF2": 0.91, "RPBE": 2.06}], "agreement": {"margin": 0.03, "all methods but RPBE": {"on_each_member's_sign": {"agree": 4, "disagree": 0}, "on_each_pair's_order": {"agree": 5, "disagree": 0, "too_close_to_tell": 1}}, "all methods": {"on_each_member's_sign": {"agree": 4, "disagree": 0}, "on_each_pair's_order": {"agree": 3, "disagree": 2, "too_close_to_tell": 1}}, "rev-vdW-DF2 against r²SCAN+rVV10": {"on_each_member's_sign": {"agree": 4, "disagree": 0}, "on_each_pair's_order": {"agree": 5, "disagree": 0, "too_close_to_tell": 1}, "mean_difference": 0.108, "mean_absolute_difference_as_percent_of_the_mean_size": 17.6, "mean_absolute_difference_in_changes_between_members_as_percent_of_their_mean_size": 102.9}, "RPBE against r²SCAN+rVV10": {"on_each_member's_sign": {"agree": 4, "disagree": 0}, "on_each_pair's_order": {"agree": 3, "disagree": 2, "too_close_to_tell": 1}, "mean_difference": 0.693, "mean_absolute_difference_as_percent_of_the_mean_size": 99.4, "mean_absolute_difference_in_changes_between_members_as_percent_of_their_mean_size": 668.1}}}, {"quantity": "the largest rise on the whole way from the reactants to the products, any desorption included, in eV", "methods_and_checks": ["Plane-wave PAW DFT on slabs in the DFT code, with no zero-point terms. A learned potential proposed the structures, r²SCAN+rVV10 converged them, and any other method is a single point on those. This sort of step missed our check against measurements. Against 4 measured apparent activation energies, of silanes with silica's OH and of water with Al–CH₃, with zero-point terms added, r²SCAN+rVV10 was off by 0.27 eV on average (31% of their mean size), and too low in 2. On the same structures the error was 0.26 eV (30%) in HSE06-D3(BJ), 0.28 eV (33%) in rev-vdW-DF2, 0.48 eV (56%) in RPBE. Of 5 differences over 0.3 eV between those cases, r²SCAN+rVV10 had the right sign in 3, and was off by 0.45 eV (55%) on average. One reference was measured in supercritical CO₂, and one is our slope through two measured rates. No barrier of a metal precursor, or on a nitride, was checked. As a rough test of energies, one molecule's ligand exchanges in r²SCAN+rVV10 released this share of a whole cycle's measured heat, which includes the film's condensation: 72% for Al₂O₃. RPBE has no dispersion term, so can put a state that dispersion binds, as it does a large adsorbed molecule, far too high. The methods' agreement is therefore also counted without it."], "members": [{"member": "Br", "note": "Its own record lists a doubt. Its largest rise ends at a product far above its lowest.", "r²SCAN+rVV10": 1.1, "rev-vdW-DF2": 1.02, "RPBE": 1.57}, {"member": "Cl", "note": "Its own record lists a doubt.", "r²SCAN+rVV10": 0.86, "rev-vdW-DF2": 1.03, "RPBE": 1.78}, {"member": "F", "note": "Its own record lists a doubt. Its path starts with one bond already parted, for which no saddle was located.", "r²SCAN+rVV10": 0.96, "rev-vdW-DF2": 0.77, "RPBE": 0.58}, {"member": "I", "note": "No saddle was found. Its own record lists a doubt. Its path starts with one bond already parted, for which no saddle was located. Its largest rise ends at a product far above its lowest.", "r²SCAN+rVV10": 1.1, "rev-vdW-DF2": 1.07, "RPBE": 0.88}, {"member": "OiPr", "note": "Its own record lists a doubt. Its largest rise ends at a product far above its lowest.", "r²SCAN+rVV10": 0.98, "rev-vdW-DF2": 1.03, "RPBE": 2.69}], "agreement": {"margin": 0.03, "all methods but RPBE": {"on_each_member's_sign": {"agree": 5, "disagree": 0}, "on_each_pair's_order": {"agree": 4, "disagree": 1, "too_close_to_tell": 5}}, "all methods": {"on_each_member's_sign": {"agree": 5, "disagree": 0}, "on_each_pair's_order": {"agree": 2, "disagree": 6, "too_close_to_tell": 2}}, "rev-vdW-DF2 against r²SCAN+rVV10": {"on_each_member's_sign": {"agree": 5, "disagree": 0}, "on_each_pair's_order": {"agree": 4, "disagree": 1, "too_close_to_tell": 5}, "mean_difference": -0.016, "mean_absolute_difference_as_percent_of_the_mean_size": 10.4, "mean_absolute_difference_in_changes_between_members_as_percent_of_their_mean_size": 137.1}, "RPBE against r²SCAN+rVV10": {"on_each_member's_sign": {"agree": 5, "disagree": 0}, "on_each_pair's_order": {"agree": 3, "disagree": 5, "too_close_to_tell": 2}, "mean_difference": 0.5, "mean_absolute_difference_as_percent_of_the_mean_size": 74.0, "mean_absolute_difference_in_changes_between_members_as_percent_of_their_mean_size": 858.1}}}, {"quantity": "the saddle's energy from the gas, in eV", "methods_and_checks": ["Plane-wave PAW DFT on slabs in the DFT code, with no zero-point terms. A learned potential proposed the structures, r²SCAN+rVV10 converged them, and any other method is a single point on those. This sort of step missed our check against measurements. Against 4 measured apparent activation energies, of silanes with silica's OH and of water with Al–CH₃, with zero-point terms added, r²SCAN+rVV10 was off by 0.27 eV on average (31% of their mean size), and too low in 2. On the same structures the error was 0.26 eV (30%) in HSE06-D3(BJ), 0.28 eV (33%) in rev-vdW-DF2, 0.48 eV (56%) in RPBE. Of 5 differences over 0.3 eV between those cases, r²SCAN+rVV10 had the right sign in 3, and was off by 0.45 eV (55%) on average. One reference was measured in supercritical CO₂, and one is our slope through two measured rates. No barrier of a metal precursor, or on a nitride, was checked. As a rough test of energies, one molecule's ligand exchanges in r²SCAN+rVV10 released this share of a whole cycle's measured heat, which includes the film's condensation: 72% for Al₂O₃. RPBE has no dispersion term, so can put a state that dispersion binds, as it does a large adsorbed molecule, far too high. The methods' agreement is therefore also counted without it."], "members": [{"member": "Br", "note": "Its own record lists a doubt. Its largest rise ends at a product far above its lowest.", "r²SCAN+rVV10": -0.39, "rev-vdW-DF2": 0.07, "RPBE": 1.32}, {"member": "Cl", "note": "Its own record lists a doubt.", "r²SCAN+rVV10": -0.28, "rev-vdW-DF2": 0.14, "RPBE": 1.51}, {"member": "F", "note": "Its own record lists a doubt. Its path starts with one bond already parted, for which no saddle was located.", "r²SCAN+rVV10": -0.66, "rev-vdW-DF2": -0.4, "RPBE": 0.58}, {"member": "I", "note": "The path rises with no saddle."}, {"member": "OiPr", "note": "Its own record lists a doubt. Its largest rise ends at a product far above its lowest.", "r²SCAN+rVV10": -0.5, "rev-vdW-DF2": -0.24, "RPBE": 2.69}], "agreement": {"margin": 0.03, "all methods but RPBE": {"on_each_member's_sign": {"agree": 2, "disagree": 2}, "on_each_pair's_order": {"agree": 6, "disagree": 0}}, "all methods": {"on_each_member's_sign": {"agree": 0, "disagree": 4}, "on_each_pair's_order": {"agree": 4, "disagree": 2}}, "rev-vdW-DF2 against r²SCAN+rVV10": {"on_each_member's_sign": {"agree": 2, "disagree": 2}, "on_each_pair's_order": {"agree": 6, "disagree": 0}, "mean_difference": 0.35, "mean_absolute_difference_as_percent_of_the_mean_size": 76.5, "mean_absolute_difference_in_changes_between_members_as_percent_of_their_mean_size": 60.8}, "RPBE against r²SCAN+rVV10": {"on_each_member's_sign": {"agree": 0, "disagree": 4}, "on_each_pair's_order": {"agree": 4, "disagree": 2}, "mean_difference": 1.98, "mean_absolute_difference_as_percent_of_the_mean_size": 433.3, "mean_absolute_difference_in_changes_between_members_as_percent_of_their_mean_size": 474.4}}}, {"quantity": "the adsorption energy, in eV", "methods_and_checks": ["Plane-wave PAW DFT on slabs in the DFT code, with no zero-point terms. A learned potential proposed the structures, r²SCAN+rVV10 converged them, and any other method is a single point on those. This sort of step missed our check against measurements. Against 4 measured apparent activation energies, of silanes with silica's OH and of water with Al–CH₃, with zero-point terms added, r²SCAN+rVV10 was off by 0.27 eV on average (31% of their mean size), and too low in 2. On the same structures the error was 0.26 eV (30%) in HSE06-D3(BJ), 0.28 eV (33%) in rev-vdW-DF2, 0.48 eV (56%) in RPBE. Of 5 differences over 0.3 eV between those cases, r²SCAN+rVV10 had the right sign in 3, and was off by 0.45 eV (55%) on average. One reference was measured in supercritical CO₂, and one is our slope through two measured rates. No barrier of a metal precursor, or on a nitride, was checked. As a rough test of energies, one molecule's ligand exchanges in r²SCAN+rVV10 released this share of a whole cycle's measured heat, which includes the film's condensation: 72% for Al₂O₃. RPBE has no dispersion term, so can put a state that dispersion binds, as it does a large adsorbed molecule, far too high. The methods' agreement is therefore also counted without it."], "members": [{"member": "Br", "note": "Its own record lists a doubt. Its largest rise ends at a product far above its lowest.", "r²SCAN+rVV10": -1.24, "rev-vdW-DF2": -0.95, "RPBE": -0.25}, {"member": "Cl", "note": "Its own record lists a doubt.", "r²SCAN+rVV10": -1.14, "rev-vdW-DF2": -0.89, "RPBE": -0.28}, {"member": "OiPr", "note": "Its own record lists a doubt. Its largest rise ends at a product far above its lowest.", "r²SCAN+rVV10": -1.27, "rev-vdW-DF2": -1.15, "RPBE": 0.63}], "agreement": {"margin": 0.03, "all methods but RPBE": {"on_each_member's_sign": {"agree": 3, "disagree": 0}, "on_each_pair's_order": {"agree": 2, "disagree": 0, "too_close_to_tell": 1}}, "all methods": {"on_each_member's_sign": {"agree": 2, "disagree": 1}, "on_each_pair's_order": {"agree": 0, "disagree": 2, "too_close_to_tell": 1}}, "rev-vdW-DF2 against r²SCAN+rVV10": {"on_each_member's_sign": {"agree": 3, "disagree": 0}, "on_each_pair's_order": {"agree": 2, "disagree": 0, "too_close_to_tell": 1}, "mean_difference": 0.22, "mean_absolute_difference_as_percent_of_the_mean_size": 18.1, "mean_absolute_difference_in_changes_between_members_as_percent_of_their_mean_size": 130.8}, "RPBE against r²SCAN+rVV10": {"on_each_member's_sign": {"agree": 2, "disagree": 1}, "on_each_pair's_order": {"agree": 0, "disagree": 1, "too_close_to_tell": 2}, "mean_difference": 1.25, "mean_absolute_difference_as_percent_of_the_mean_size": 102.7, "mean_absolute_difference_in_changes_between_members_as_percent_of_their_mean_size": 800.0}}}, {"quantity": "the reaction energy, in eV", "methods_and_checks": ["Plane-wave PAW DFT on slabs in the DFT code, with no zero-point terms. A learned potential proposed the structures, r²SCAN+rVV10 converged them, and any other method is a single point on those. This sort of step missed our check against measurements. Against 4 measured apparent activation energies, of silanes with silica's OH and of water with Al–CH₃, with zero-point terms added, r²SCAN+rVV10 was off by 0.27 eV on average (31% of their mean size), and too low in 2. On the same structures the error was 0.26 eV (30%) in HSE06-D3(BJ), 0.28 eV (33%) in rev-vdW-DF2, 0.48 eV (56%) in RPBE. Of 5 differences over 0.3 eV between those cases, r²SCAN+rVV10 had the right sign in 3, and was off by 0.45 eV (55%) on average. One reference was measured in supercritical CO₂, and one is our slope through two measured rates. No barrier of a metal precursor, or on a nitride, was checked. As a rough test of energies, one molecule's ligand exchanges in r²SCAN+rVV10 released this share of a whole cycle's measured heat, which includes the film's condensation: 72% for Al₂O₃. RPBE has no dispersion term, so can put a state that dispersion binds, as it does a large adsorbed molecule, far too high. The methods' agreement is therefore also counted without it."], "members": [{"member": "Br", "note": "Its own record lists a doubt. Its largest rise ends at a product far above its lowest.", "r²SCAN+rVV10": -0.91, "rev-vdW-DF2": -0.77, "RPBE": 0.37}, {"member": "Cl", "note": "Its own record lists a doubt.", "r²SCAN+rVV10": -0.82, "rev-vdW-DF2": -0.69, "RPBE": 0.37}, {"member": "F", "note": "Its own record lists a doubt.", "r²SCAN+rVV10": -0.35, "rev-vdW-DF2": -0.23, "RPBE": 0.34}, {"member": "I", "note": "Its own record lists a doubt. Its largest rise ends at a product far above its lowest.", "r²SCAN+rVV10": -1.21, "rev-vdW-DF2": -1.1, "RPBE": 0.19}, {"member": "OiPr", "note": "Its own record lists a doubt. Its largest rise ends at a product far above its lowest.", "r²SCAN+rVV10": -0.93, "rev-vdW-DF2": -0.76, "RPBE": 0.8}], "agreement": {"margin": 0.03, "all methods but RPBE": {"on_each_member's_sign": {"agree": 5, "disagree": 0}, "on_each_pair's_order": {"agree": 9, "disagree": 0, "too_close_to_tell": 1}}, "all methods": {"on_each_member's_sign": {"agree": 0, "disagree": 5}, "on_each_pair's_order": {"agree": 4, "disagree": 2, "too_close_to_tell": 4}}, "rev-vdW-DF2 against r²SCAN+rVV10": {"on_each_member's_sign": {"agree": 5, "disagree": 0}, "on_each_pair's_order": {"agree": 9, "disagree": 0, "too_close_to_tell": 1}, "mean_difference": 0.134, "mean_absolute_difference_as_percent_of_the_mean_size": 15.9, "mean_absolute_difference_in_changes_between_members_as_percent_of_their_mean_size": 7.7}, "RPBE against r²SCAN+rVV10": {"on_each_member's_sign": {"agree": 0, "disagree": 5}, "on_each_pair's_order": {"agree": 4, "disagree": 2, "too_close_to_tell": 4}, "mean_difference": 1.26, "mean_absolute_difference_as_percent_of_the_mean_size": 149.1, "mean_absolute_difference_in_changes_between_members_as_percent_of_their_mean_size": 125.1}}}]}